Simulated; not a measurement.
{"formula": "Mn3RhN", "space_group": "Pm-3m", "property": "surface energy and work function", "of": {"face": "(1 1 1)", "termination": "half a plane of N, with Mn3Rh at 1.13 Å beneath it as cut"}, "method": {"name": "r²SCAN on a slab", "program": "dft", "known_error": "In our r²SCAN tests on four faces of Fe and Ni, work functions were 0.25 to 1.0 eV too low, and Fe's mean surface energy matched measurement; other magnets' are untested."}, "notes": ["The slab was started in the crystal's magnetic order, and no other was tried at the face.", "The surface stress is rough: in our test on one face of a metal, it went from 0.8 to 1.9 N/m with the mesh and the thickness.", "The moments are sizes, for each element's outermost atoms, however deep those lie. Each is within a sphere whose radius is about 0.4 of its atom's shortest bond, so a change in that bond at the face changes the value by that alone.", "The cut leaves half of one plane on each side, and a face that ends in a whole plane can have very different values.", "The slab is bare and stoichiometric. A learned potential (PET-OMat) chose its cut and starting positions, from which r²SCAN relaxed it. A reconstruction may have been missed, and no other thickness was tried.", "The remaining notes are on the crystal's structure and ground state.", "r²SCAN can give a metal moments that are too large, or that the real one lacks, and can choose the wrong order.", "r²SCAN's large moments on Mn made several metals' volumes over 5% too large in our tests."], "caution": "The crystal's structure or ground state is in some doubt; see the notes after the results.", "structure": {"cell": {"a": 3.927}, "sites": [["Mn", "3c", 0, 0.5, 0.5], ["Rh", "1a", 0, 0, 0], ["N", "1b", 0.5, 0.5, 0.5]], "relaxed_in": "r²SCAN", "starting_structure": "a measured one from the Crystallography Open Database", "slab": {"atoms": 50, "thickness_A": 11.3, "surface_cell": {"a": 5.59, "b": 9.56, "gamma": 90.0}}}, "values": {"surface_energy_J_per_m2": 1.91, "work_function_eV": 4.83, "tensile_surface_stress_averaged_over_directions_N_per_m": 0.8, "outer_atoms_move_out_from_slab_middle_A": {"N": -0.16}, "moment_within_spheres_of_topmost_atoms_μB": {"Mn": {"least": 2.94, "greatest": 3.56}}, "their_moment_within_spheres_in_the_crystal_μB": {"Mn": 3.09}}, "ground_state": {"method": "r²SCAN", "program": "dft", "energy_above_hull_meV_per_atom": 0, "magnetic_order": "antiferromagnetic"}, "notes_on_the_results": {"notes": ["The cut breaks 22.5 Mn–Mn (2.73 to 2.81 Å), 22.5 Mn–Rh (2.73 to 2.81 Å) and 11.2 Mn–N (1.94 to 1.98 Å) bonds per nm², for the two new faces together.", "Another cut of this face gives 1.91 J/m², as the mean of its two sides.", "The remaining notes are on the crystal's structure and ground state.", "Learned potentials relaxed some other structures of this formula and put them higher, and DFT didn't calculate them, so one may still be lower.", "In its magnetic order, a distortion strains the crystal by up to 1.2% and shifts atoms by up to 0.06 Å, which is averaged out in the structure that is given."]}, "run_times": {"this_property": ["The learned potential PET-OMat, first guess at the structure, which DFT may not use (10 atoms): 17 s on 4 vCPUs (AMD EPYC).", "The learned potential PET-OMat, screening and relaxations of candidate slabs, 3 runs (at most 96 atoms): from 44 s (1 face) to 2.2 min (7 faces) on 16 vCPUs, summing to 4.1 min.", "r²SCAN relaxation in a fixed cell, 5 runs (spin-polarised, cell with vacuum): from 60 s (20 atoms, 100 k-points, 5 steps) to 6.0 min (50 atoms, 28 k-points, 6 steps) on 16 vCPUs (AMD EPYC), summing to 16 min.", "r²SCAN single point, 8 runs (spin-polarised): from 23 s (10 atoms, 1,764 k-points) to 6.2 min (50 atoms, 60 k-points, cell with vacuum) on 16 vCPUs (AMD EPYC), summing to 17 min.", "Together these used 10 vCPU-hours.", "These runs were for 5 cuts of its faces together."]}}